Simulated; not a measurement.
{"formula": "Ti3VS4", "space_group": "P2/m", "property": "Bader charges", "method": {"name": "r²SCAN, with Bader's analysis of the density", "program": "our DFT code", "known_error": "In our tests on over 100 crystals, our DFT code's and VASP's mean charges of an element differed by 0.01 e in the median, and by about 0.3 e at most, in perchlorates, where our DFT code's match a calculation with all the electrons."}, "notes": ["A Bader charge is not an oxidation state: in a salt it's usually smaller, and in an alloy it also counts how the atoms share the space.", "Our own script averages the atoms' charges, and gives any maximum of the density on a bond between two like atoms of a non-metal or metalloid to those atoms.", "Electrons between the atoms, as in an electride, count as an atom's unless the density has a maximum there.", "The remaining notes are on the crystal's structure and ground state.", "Without a U, r²SCAN can turn an insulating sulfide or selenide with moments into a metal, as r²SCAN did GaV₄S₈ in our tests, though most such metals had no gap in HSE06 either.", "r²SCAN can give a metal moments that are too large, or that the real one lacks, and can choose the wrong order."], "caution": "The crystal's structure or ground state is in some doubt; see the notes after the results.", "structure": {"cell": {"a": 5.767, "b": 3.404, "c": 6.233, "beta": 89.96}, "sites": [["Ti", "1a", 0, 0, 0], ["Ti", "1c", 0, 0, 0.5], ["Ti", "1e", 0.5, 0.5, 0], ["V", "1h", 0.5, 0.5, 0.5], ["S", "2m", 0.3364, 0, 0.7478], ["S", "2n", 0.1665, 0.5, 0.2511]], "relaxed_in": "r²SCAN", "starting_structure": "a calculated one from the Alexandria database"}, "values": {"mean_charges_e": {"Ti": 1.48, "V": 1.27, "S": -1.42}, "mean_basin_volumes_Å3": {"Ti": 10.1, "V": 10.4, "S": 20.4}}, "ground_state": {"method": "r²SCAN", "program": "our DFT code", "energy_above_hull_meV_per_atom": 87, "magnetic_order": "ferrimagnetic", "kind_of_order_is_decided_in_this_method": false}, "notes_on_the_results": {"notes": ["The remaining notes are on the crystal's structure and ground state.", "The magnetic order is undecided, since the lowest states are too close to rank with confidence."]}, "run_times": {"this_property": ["Our DFT code, r²SCAN single point with Bader charges (8 atoms, 720 k-points, spin-polarised): 50 s on 16 vCPUs (AMD EPYC)."]}}